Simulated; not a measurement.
{"formula": "La6SbAs3S2", "space_group": "C2/m", "property": "Mössbauer parameters", "of": {"nucleus": "121Sb"}, "method": {"name": "r²SCAN+rVV10", "program": "dft", "known_error": "In our tests its isomer shifts missed 16 measured ones by 0.5 mm/s on average, and its quadrupole couplings missed 83 measured ones of various elements, three of them Sb's, by 10% in the median."}, "notes": ["The parameters are for atoms at rest. Velocities are for the γ ray of 37.13 keV. The coupling is eQVzz, for the ground level's tabulated quadrupole moment Q of −543 mb (Stone, IAEA, INDC(NDS)-0833, 2021).", "The isomer shift is against InSb, from the density at the nucleus by a straight line that is fitted to the measured shifts of 16 sites. In our tests that line put InSb itself at +0.47 mm/s, and not at zero. How well it ranks similar crystals hasn't been tested.", "Spin–orbit coupling is left out, which can move the gradients at and beside Sb. In our tests it moved some heavy elements' by next to nothing, and Bi's in Bi₂Se₃ by over half."], "values": {"sites": {"Sb": {"isomer_shift_mm_per_s": 0.98, "quadrupole_coupling_mm_per_s": -0.8, "Vzz_1e21_V_per_m2": 1.82, "asymmetry": 0.7, "Vzz_axis": "at 70° to its shortest bond (to La)"}}}, "structure": {"cell": {"a": 18.923, "b": 4.343, "c": 8.696, "beta": 103.38}, "sites": [["La", "4i", 0.1667, 0, 0.5832], ["La", "4i", 0.1712, 0, 0.0855], ["La", "4i", 0.4986, 0, 0.7379], ["Sb", "2a", 0, 0, 0], ["As", "2c", 0, 0, 0.5], ["As", "4i", 0.3341, 0, 0.1698], ["S", "4i", 0.3305, 0, 0.6627]], "relaxed_in": "r²SCAN+rVV10", "starting_structure": "a calculated one from the Alexandria database"}, "ground_state": {"method": "r²SCAN+rVV10", "program": "dft", "energy_above_hull_meV_per_atom": 28, "magnetic_order": "none"}, "notes_on_the_results": {"notes": ["By Löwdin's projections, Sb's valence shell holds 1.50 s and 3.85 p electrons, of which the p orbital along the axis of Vzz holds 1.29 electrons, and the two across it 1.28 each on average. These counts move charge from anions to cations, so they compare only between sites with like neighbours, and to about 0.03 electron. In our tests an imbalance of under 0.2 electron followed the gradient poorly. In a few test crystals an s electron was worth about −19 mm/s of shift, and a p electron +1."]}, "run_times": {"this_property": ["r²SCAN+rVV10 single point with electric field gradients, 2 runs (12 atoms): 21 s (288 k-points) and 29 s (600 k-points) on 16 vCPUs (AMD EPYC).", "r²SCAN+rVV10 single point (12 atoms, 288 k-points): 25 s on 16 vCPUs (Intel Xeon).", "Together these used 20 vCPU-minutes."]}}